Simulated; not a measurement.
{"formula": "Li3In(PO4)2", "space_group": "C2/m", "property": "effective masses", "method": {"name": "r²SCAN without spin–orbit coupling or phonons, as the bare bands' conductivity masses, averaged over each edge's carriers at 300 K", "program": "The DFT code and BoltzTraP2 26.3.1", "known_error": "In our tests against HSE06 with spin–orbit coupling, r²SCAN's mean masses were 8% off for the electrons of 12 semiconductors and 13% off for the holes of nine, which were mostly too light."}, "notes": ["A carrier's mass is the harmonic mean over directions.", "The distance to the next band is the least at one k-point, among the states within 0.1 eV of the edge.", "Coordinates of k are in the reciprocal axes of the conventional cell.", "The remaining notes are on the crystal's structure and ground state.", "The gap in r²SCAN is typically 20 to 30% too narrow, by our tests."], "structure": {"cell": {"a": 8.306, "b": 5.509, "c": 6.204, "beta": 90.44}, "sites": [["Li", "2a", 0, 0, 0], ["Li", "4i", 0.3322, 0, 0.2172], ["In", "2c", 0, 0, 0.5], ["P", "4i", 0.3527, 0, 0.7401], ["O", "4i", 0.2417, 0, 0.9306], ["O", "4i", 0.2571, 0, 0.5254], ["O", "8j", 0.0316, 0.2759, 0.254]], "relaxed_in": "r²SCAN", "starting_structure": "a calculated one, made by putting other elements into a structure from the Materials Project or the Crystallography Open Database and relaxing it with the learned potential PET-OMat"}, "values": {"electron_mass_mₑ": 0.61, "electron_masses_by_direction_mₑ": {"along b": 0.45, "at 11° from [101]": 0.67, "at 26° from c": 0.83}, "electron_density_of_states_mass_mₑ": 0.62, "effective_density_of_conduction_states_at_300_K_per_cm3": 1.2e+19, "conduction_bottom_at": "Γ", "distance_to_the_next_conduction_band_eV": 3.38, "hole_mass_mₑ": 2.3, "hole_masses_by_direction_mₑ": {"along b": 1.3, "at 4° from the normal to the ab plane": 2.6, "at 4° from a": 6.3}, "hole_density_of_states_mass_mₑ": 2.5, "effective_density_of_valence_states_at_300_K_per_cm3": 1e+20, "valence_top_at": "zone-boundary point k = (1, 0, 0)", "distance_to_the_next_valence_band_eV": 0.44}, "ground_state": {"method": "r²SCAN", "program": "dft", "energy_above_hull_meV_per_atom": 19, "magnetic_order": "none"}, "run_times": {"this_property": ["r²SCAN single point with band energies, 5 runs (14 atoms, 60 k-points): from 5 s (bands at 112 k-points) to 14 s (bands at 259 k-points) on 16 vCPUs (Intel Xeon), summing to 49 s.", "BoltzTraP2, band interpolation and Boltzmann transport (14 atoms, 3 bands, 624 irreducible k-points): 9 s on 4 vCPUs (AMD EPYC).", "Together these used 14 vCPU-minutes."]}}